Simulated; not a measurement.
{"formula": "ZrNi2Zn", "space_group": "Fm-3m", "property": "orbital make-up of the electronic states", "method": {"name": "r²SCAN, with Löwdin's projections of the states", "program": "our DFT code", "known_error": "In our tests on 61 crystals, our DFT code and VASP agreed within 0.05 eV on a centre and 1 point on a share nine times in ten, but another choice of orbitals often changes a share by 10 to 60% of itself, and typically moves a centre by 0.1 eV, or by 0.3 for an early metal's d and 0.7 for a metal's p."}, "notes": ["Our DFT code projects the states on free atoms' orbitals, made orthogonal by Löwdin's method, and our own script averages over energy, so counts and shares are approximate.", "A shell's centre is the mean energy of the middle 80% of its filled states, over all its element's atoms, and its marks are the means around their 10% and 90% points. Its count includes its share of the bonds, so a formally empty shell has one too.", "In our tests against measurement (in arXiv:1505.05245 and arXiv:2007.11150), r²SCAN put the d states of Zn and Cd 1.6 to 3.2 eV too high.", "Energies are from the Fermi level, and states are counted down to −12 eV, or −17 for Zr 4d and Zn 3d. A shell may have gaps between its marks, so its centre is a mean and needn't be a level. Weight in a distant band can pull a mark far out, and the centre too.", "Densities of states are of both spins, and are converged to about 5%, except beside narrow peaks and in dips. Those at the Fermi level are averaged over about 0.1 eV, so beside a steep edge they take in its tail.", "The rest of the states lies in shells that aren't named, such as most elements' outer s, or in no orbital, as between the atoms. Most metals' empty p shells aren't projected on, so their neighbours' counts and shares take in part of that weight."], "caution": "The crystal's structure or ground state is in some doubt; see the notes after the results.", "values": {"filled_shells": {"Zr 4d": {"electrons_per_atom": 3.4, "centre_eV": -2.71, "lower_mark_eV": -5.3, "upper_mark_eV": -0.5}, "Ni 3d": {"electrons_per_atom": 8.9, "centre_eV": -2.07, "lower_mark_eV": -3.2, "upper_mark_eV": -1.1}, "Zn 3d": {"electrons_per_atom": 9.9, "centre_eV": -7.17, "lower_mark_eV": -7.3, "upper_mark_eV": -7.0}}, "states_at_the_fermi_level_per_eV_per_atom": 0.65, "mean_states_per_eV_per_atom_in_ranges_from_the_fermi_level": {"−1.5 to 0 eV": 0.8, "−0.3 to 0 eV": 0.73, "0 to 0.3 eV": 0.65, "0 to 1.5 eV": 0.46}, "shares_at_the_fermi_level_percent": {"Ni 3d": 46, "Zr 4d": 29, "the rest": 24}, "states_at_the_fermi_level_per_eV_per_atom_of_its_element": {"Zr 4d": 0.76, "Ni 3d": 0.6, "Zn 3d": 0.01}}, "structure": {"cell": {"a": 6.049}, "sites": [["Zr", "4a", 0, 0, 0], ["Ni", "8c", 0.25, 0.25, 0.25], ["Zn", "4b", 0.5, 0.5, 0.5]], "relaxed_in": "r²SCAN", "starting_structure": "a calculated one from the Materials Project"}, "ground_state": {"method": "r²SCAN", "program": "our DFT code", "energy_above_hull_meV_per_atom": 39, "magnetic_order": "none"}, "notes_on_the_results": {"notes": ["Within 1.5 eV of the Fermi level the density of states, per eV and atom and averaged over about 0.1 eV, is highest (2.14) at the lower end of that range. Within 1.5 eV of the Fermi level it is lowest (0.19) at −0.75 eV.", "The remaining notes are on the crystal's structure and ground state.", "The crystal lies 39 meV per atom above another structure of this formula, one built by analogy with a form of HfNi₂Zn, in space group P6_3/mmc."]}, "run_times": {"this_property": ["Our DFT code, r²SCAN single point with density of states (4 atoms, 10×10×10 k-mesh, 19×19×19 k-mesh for the density of states): 13 s on 4 vCPUs (AMD EPYC)."]}}